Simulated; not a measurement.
{"material": "amorphous Zr₇₄Si₂₆ oxide", "nominal_atomic_percent": {"O": 66.67, "Si": 8.67, "Zr": 24.67}, "how_its_cells_were_made": "The learned potential PET-MAD-S 1.6 cooled 6 melts of about 102 atoms (starting temperature 3800 to 4300 K) at 84 to 95 K/ps, with its pressure corrected to DFT's, to 45% of their starting temperature, and then to 300 K in a few ps. VASP, in r²SCAN+rVV10 without spin, then relaxed each glass's atoms and volume at 0 K. Springs kept the hot anions from pairing. So fast a quench leaves more disorder than a real glass has, and the composition may really crystallise or unmix.", "cell": "Number 4 of 6. One cell's values scatter about the glass's.", "atoms_in_the_cell": {"O": 68, "Si": 9, "Zr": 25}, "structure": {"method": "A learned potential's quench, last relaxed in r²SCAN+rVV10 by our DFT code.", "cubic_cell_side_angstrom": 10.826, "positions_angstrom": {"O": [[8.81, 6.51, 4.19], [9.38, 4.35, 10.37], [8.73, 4.12, 7.86], [3.41, 7.47, 4.07], [9.11, 3.83, 2.54], [5.49, 2.07, 4.15], [3.02, 8.69, 10.29], [9.39, 3.99, 5.5], [3.35, 2.32, 5.57], [2.37, 0.32, 8.85], [1.3, 2.63, 0.03], [6.35, 10.77, 10.05], [1.02, 0.16, 3.73], [6.86, 5.71, 9.05], [4.22, 6.12, 8.56], [1.45, 5.85, 5.41], [4.13, 0.96, 10.7], [4.81, 3.61, 2.01], [0.42, 6.5, 3.24], [0.98, 4.35, 8.88], [0.63, 4.31, 1.86], [4.84, 1.0, 8.12], [7.41, 5.86, 6.27], [7.58, 8.85, 6.86], [2.79, 4.77, 10.79], [0.97, 2.97, 4.41], [4.32, 9.16, 7.75], [7.38, 1.53, 5.95], [4.99, 9.55, 3.74], [7.0, 4.43, 0.93], [6.39, 8.29, 9.21], [5.45, 3.57, 9.96], [9.22, 6.95, 1.91], [8.99, 0.07, 8.03], [1.13, 7.07, 8.44], [8.76, 9.84, 0.45], [8.75, 7.24, 10.0], [7.68, 2.03, 8.67], [3.78, 6.53, 1.42], [8.11, 2.22, 0.53], [8.07, 1.22, 3.19], [9.88, 6.22, 7.08], [10.25, 8.3, 5.03], [9.89, 0.63, 5.33], [3.12, 2.8, 8.96], [4.06, 5.17, 5.47], [5.98, 0.85, 1.83], [5.57, 10.6, 5.96], [0.18, 9.39, 7.31], [8.0, 9.66, 4.42], [0.34, 6.43, 0.02], [6.83, 4.45, 3.56], [2.61, 10.54, 5.75], [6.45, 7.28, 3.24], [5.45, 7.46, 5.96], [1.38, 8.14, 1.45], [10.75, 1.24, 1.91], [0.51, 9.5, 10.28], [2.65, 1.87, 2.62], [2.7, 5.03, 3.33], [10.21, 1.33, 9.97], [4.97, 9.44, 1.04], [2.11, 10.6, 1.24], [2.66, 7.84, 6.54], [0.31, 1.65, 7.22], [10.04, 9.0, 2.67], [5.85, 3.68, 7.09], [6.39, 6.81, 0.62]], "Si": [[9.97, 7.51, 3.45], [7.1, 7.06, 9.95], [2.91, 6.0, 4.66], [8.82, 5.09, 6.55], [1.86, 9.26, 0.38], [2.05, 3.62, 9.86], [1.49, 0.81, 2.3], [3.63, 1.28, 9.2], [5.34, 0.1, 0.54]], "Zr": [[1.73, 6.04, 1.5], [7.21, 7.65, 5.15], [8.91, 2.12, 6.99], [1.43, 1.33, 5.52], [6.41, 0.19, 4.02], [4.88, 4.87, 0.45], [5.27, 1.98, 6.35], [3.09, 7.7, 8.58], [10.68, 4.46, 3.78], [9.96, 8.28, 0.56], [3.95, 9.15, 5.57], [9.28, 9.78, 6.33], [0.71, 7.43, 6.49], [6.95, 2.85, 2.38], [7.62, 5.79, 2.33], [5.39, 5.59, 7.03], [6.08, 9.88, 8.06], [7.41, 3.76, 9.67], [4.81, 7.99, 2.33], [10.41, 5.68, 9.17], [3.64, 3.18, 3.65], [8.34, 0.62, 10.18], [9.7, 0.06, 3.37], [0.43, 0.17, 8.7], [10.25, 3.0, 0.77]]}}, "density": {"method": "The volume that VASP's r²SCAN+rVV10 gave after the learned potential's quench.", "known_error": "It was 4% from the measured density (root mean square) in 45 oxide glasses and dense films.", "g_per_cm3": 4.74}, "thermal_conductivity": {"method": "Calculated by the harmonic theory of Allen and Feldman, in r²SCAN+rVV10 without spin, by our plane-wave PAW DFT code. That relaxed the cell's atoms again at its volume, to 0.003 eV/Å, and found its force constants by perturbation theory, at 500 eV and Γ. They were interpolated to 4×4×4 wavevectors, with the long-ranged forces of the Born charges. A mode's diffusivity sums its couplings to the others by the heat flux, and we gave that sum's delta function a Gaussian's standard deviation of 1.2 meV, which is four spacings of the lower half of the modes. The modes have Bose–Einstein statistics, and the structure is frozen at every temperature. Anharmonicity, the long free paths of sound waves, any electrons' heat and a film's interfaces are left out.", "known_error": "It usually reads low, and it failed its check on films. For about 55 bulk oxide glasses at room temperature, it gave a median 0.8 of the measured value, and 0.65 to 1.1 for eight in ten. About a quarter of those were measured as diffusivities, which we multiplied by our own heat capacities. For 19 oxide and nitride films the median was 0.8 too, but that range was 0.5 to 1.6, and it predicted the changes between one laboratory's films no better than assuming none. In–Zn and In–Ga–Zn oxides read 0.45 to 0.75, and no oxide of Hf or Zr could be checked. Other temperatures are nearly unchecked, and the cold values can be much lower still, as Si₃N₄'s was at 100 K.", "at_300_k_w_per_m_k": 0.943, "along_x_y_and_z_at_300_k_w_per_m_k": [0.935, 0.975, 0.92], "by_temperature_w_per_m_k": {"100 K": 0.464, "150 K": 0.65, "200 K": 0.782, "250 K": 0.876, "300 K": 0.943, "400 K": 1.03, "500 K": 1.08, "600 K": 1.11}}, "dielectric_response": {"method": "Perturbation theory in r²SCAN+rVV10 by our DFT code, on a shifted 2×2×2 mesh, with the ions' part from the harmonic modes at Γ. One soft mode can dominate that part in a cell.", "known_error": "These weren't themselves checked against measurements. In 356 oxide cells both constants were a median 2% above those of a method in VASP, whose static constant erred by about 25% against measured oxides. That one was 1.6 to 1.8 times too high for five of nine films with much La or Zr, and only 0.4 to 0.6 of the four highest measured constants, those of Nb₂O₅, SrTa₂O₆, LaLuO₃ and a bismuth borate.", "electronic_dielectric_constant": 4.07, "static_dielectric_constant": 17.6, "mean_born_charges_e": {"O": -2.34, "Si": 3.72, "Zr": 5.04}}, "run_times": ["r²SCAN+rVV10 relaxation, perturbation theory with a field and Allen–Feldman sums in our DFT code (102 atoms): 378 s on 16 vCPUs (AMD EPYC)."]}